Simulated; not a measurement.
{"formula": "YSF", "space_group": "P4/nmm", "property": "Raman spectrum", "method": {"name": "harmonic modes at Γ, from force constants, Born charges and Raman tensors by perturbation theory in r²SCAN, with Placzek's formula for a powder's areas at 532 nm and 300 K, off resonance", "program": "The DFT code, with our own scripts for the modes, their symmetries and their areas", "known_error": "In our tests on 40 insulators, half of 110 measured Raman lines were met within 1.4%, and nine in ten within 7%; the line of largest area was the one that is measured strongest in 8 of 10 crystals (whose spectra we took from memory), and no efficiency was set against a measured one."}, "notes": ["Strongest means of largest area. Widths aren't calculated, and a narrow line may stand taller.", "Only a few kinds of bond are examined in naming a mode's motion, so it may also stretch others.", "The remaining notes are on the crystal's structure and ground state.", "The gap in r²SCAN is typically 20 to 30% too narrow, by our tests."], "caution": "Some of these results are doubtful; see the notes after them.", "structure": {"origin_choice": 2, "cell": {"a": 3.777, "c": 6.822}, "sites": [["Y", "2c", 0.25, 0.25, 0.227], ["S", "2c", 0.25, 0.25, 0.6457], ["F", "2a", 0.75, 0.25, 0]], "relaxed_in": "r²SCAN", "starting_structure": "a calculated one from the Materials Project"}, "values": {"lines_allowed_by_symmetry": 6, "strongest_line_cm-1": 273, "strongest_line_percent_of_area": 39, "strongest_line_efficiency_1e-9_per_cm_per_sr": 150, "total_efficiency_1e-9_per_cm_per_sr": 390, "lines": [{"frequency_cm-1": 113, "symmetry": "Eg", "area_percent_of_strongest": "<1", "kinetic_energy_and_motion": "Y 91%"}, {"frequency_cm-1": 211, "symmetry": "A1g", "area_percent_of_strongest": 46, "kinetic_energy_and_motion": "Y 96%"}, {"frequency_cm-1": 268, "symmetry": "Eg", "area_percent_of_strongest": 28, "kinetic_energy_and_motion": "S 88%"}, {"frequency_cm-1": 273, "symmetry": "B1g", "area_percent_of_strongest": 100, "kinetic_energy_and_motion": "F 100%; stretches Y–F"}, {"frequency_cm-1": 287, "symmetry": "A1g", "area_percent_of_strongest": 61, "kinetic_energy_and_motion": "S 96%"}, {"frequency_cm-1": 331, "symmetry": "Eg", "area_percent_of_strongest": 19, "kinetic_energy_and_motion": "F 96%; stretches Y–F"}], "optical_modes_by_where_symmetry_allows_them": {"Raman": "2A1g + B1g + 3Eg", "infrared": "2A2u + 2Eu"}, "mean_electronic_permittivity": 5.34}, "ground_state": {"method": "r²SCAN", "program": "dft", "energy_above_hull_meV_per_atom": 0, "magnetic_order": "none"}, "notes_on_the_results": {"notes": ["In the vibration at 273 cm⁻¹, with the largest move of an atom taken as 0.1 Å, the first-order changes of length include −0.06 to +0.06 Å for Y–F (2.44 Å long).", "With a least direct gap of only 1.77 eV in r²SCAN, the Raman strengths are rough, and in our test a gap of 1.2 eV gave ZnO the wrong strongest line. They grow fast as a gap narrows, so any error in the gap shows in them, and a laser of 2.33 eV that is near the real gap, or above it, gives other strengths, by resonance.", "A separate calculation of its harmonic spectrum, by frozen waves, found no imaginary mode at its own wavevectors.", "The remaining notes are on the crystal's structure and ground state.", "Only estimates put some other structures of this formula higher, so one may still be lower. They rest partly on a stored DFT result in the DFT code's r²SCAN, and partly on a structure that a learned potential relaxed, and DFT didn't."]}, "run_times": {"this_property": ["r²SCAN DFPT Γ-point phonons, permittivity and Born charges with their ground state (6 atoms, 150 k-points, further k-points of its own for the field's response): 30 s on 4 vCPUs (AMD EPYC).", "r²SCAN DFPT Raman tensors and χ⁽²⁾ with their ground state (6 atoms, 144 k-points, 405-point k-mesh for the density and further k-points of its own for the field's response): 25 s on 16 vCPUs (AMD EPYC).", "Together these used 8.7 vCPU-minutes."]}}